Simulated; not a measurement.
{"title": "Selective deposition: binding and first reactions of Cu(hfac)₂ [bis(hexafluoroacetylacetonato)copper] on amorphous Si₃N₄ with 4.3 NH₂ and 4.3 NH per nm²", "notation": "A star marks what is bound to the surface. hfac is hexafluoroacetylacetonato.", "series": [{"series": "Selective deposition: Cu(hfac)₂ [bis(hexafluoroacetylacetonato)copper] on each surface", "what_changes": "the surface"}, {"series": "Selective deposition: each precursor on amorphous Si₃N₄ with 4.3 NH₂ and 4.3 NH per nm²", "what_changes": "the precursor"}], "method": {"slab": "The slab was cut from a glass that learned NEP potentials quenched from the melt, and that r²SCAN+rVV10 relaxed to zero stress. Its lower part is held, and the cut bonds there are capped with H. The learned PET-MAD-S 1.6 annealed both the glass and the slab's top, and r²SCAN+rVV10 then chose among several forms. The cell holds 2 copies of that patch, and the counts and areas in its description are for one. For this record DFT relaxed all but the 78 held atoms of the slab's 210 (Si₆₂N₉₂H₅₆), in a periodic cell of 14.85 by 15.68 Å at 91° (2.33 nm²) that is 32.5 Å high.", "dft": "Plane-wave PAW DFT, with a cutoff of 570 eV (around which the plane waves fade out), the Γ point alone, Gaussian smearing of 0.01 eV and a dipole correction. Each gas is one molecule in a box, at the same cutoff. Structures were converged on r²SCAN+rVV10's own forces, to 0.03 eV/Å unless a doubt says otherwise, by our optimiser, in which a learned potential only chooses the next point. Each energy is then a single point with a search for lower electronic states, magnetic ones included. The values in HSE06-D3(BJ), optB88-vdW and rev-vdW-DF2 are such single points on r²SCAN+rVV10's structures, and not those methods' own minima or saddles. ωB97M-V was run only where r²SCAN+rVV10 gives the slab a gap of over 1.2 eV in all the states concerned.", "search_for_poses": "Poses of the whole molecule were proposed by the learned potential PET-MAD-S 1.6.0 and another learned potential, from 240 starts and by brief heating. DFT relaxed 6 of the lowest. The bound state is the lowest that stayed whole, of those and of the reactions' own starts, and a lower one may exist.", "search_for_reactions": "The sorts of reaction were chosen by rule, from the molecule's groups and the face's sites. Each was searched with the potential PET-MAD (PET-MAD-S 1.6, learned from r²SCAN without spin), with D3(BJ) added, from many docked starts at a few sites of each kind and from the lowest poses, by climbing from half-made bonds and by driving them. A second search with a learned potential proposed further paths. DFT followed the likeliest paths of the likeliest sorts, going by their tops and by how firmly their products are held. A product is its own path's, and a lower one may lie at another site. A saddle has a negative curvature in DFT, and was followed down on both sides. No barrier was searched for between the gas, the bound state and a path's own start. A lower path, or another reaction altogether, may exist.", "warnings": "The optimiser's points go through the program's interface for dynamics, which can warn of a trajectory's energy whenever the search jumps to an unrelated structure. A real change of electronic state at a given structure shows against its single point, and is then listed as a doubt.", "states": "All of these are r²SCAN+rVV10's, unless a key names another method. An atom's number is its place in the cell, and a bonded neighbour is any atom within about 1.3 times the sum of the covalent radii, which at a saddle can be a mere contact. Energies count from the surface before the step, with any arriving gas far away. An imaginary wavenumber is from DFT's curvature along a direction that the optimiser's model gave, so its size is a lower limit. Atoms' moments are Hirshfeld's. A slab's gap and edges are those of the whole thin slab at its k-points, surface states and underside included, so they aren't the material's own. Where a molecule has no bound empty level, its LUMO is a state of its box. The dipole is the whole cell's, and is positive where its positive end is on top. Positions are those of the molecule and the atoms that hold it, with the vacuum along +z."}, "known_errors": ["This method's transition states missed our check against measurements: r²SCAN+rVV10 put 18 of 19, mostly of small molecules on silicon and metals, lower against the gas than experiments do, and was off by 0.38 eV on average (76% of their mean size, or 3.7 decades in a rate at 250 °C), and rev-vdW-DF2 by 0.30 eV (59%). A second check judged r²SCAN+rVV10's mean errors by pass marks that we fixed beforehand. Its measurements are mostly of small molecules, and its desorptions mostly of weakly bound ones, near 200 K. The 55 free-energy barriers to desorption from metals were 22% off, mostly too high, which passes, but is no better than guessing one value for all (rev-vdW-DF2 was 30% off, mostly too low, and misses). Without Au and Ag r²SCAN+rVV10's error is 32%, which would miss. The 31 on bare oxides and graphite were 18% off, which passes (rev-vdW-DF2 was 29% off, and misses). The 20 prefactors of desorption were 1.5 decades off, mostly too high, which only just passes, but is no better than guessing one value for all. The 16 free-energy barriers to a first reaction on metals were 26% off, mostly too low, which misses (rev-vdW-DF2 was 26% off, mostly too low, and misses). The 14 free-energy barriers to a layer's decomposition on metals were 51% off, mostly too high, which misses, and is no better than guessing one value for all (rev-vdW-DF2 was 50% off, and misses). The worst was four times too high, in a perfect layer that left its fragments no free site, and 3 more layers gave no value. The 10 chances that a precursor reacts at a collision were 4.2 decades off, too high in 8, which misses, and is no better than guessing one value for all (rev-vdW-DF2 was 4.0 decades off, too high in 8, and misses). About half of those references are our estimates from the dose that saturates a face, whereas the calculation is for its best site. The 12 chances that H₂ or CH₄ reacts at a collision with a metal were 1.6 decades off, too high in 12, which passes (rev-vdW-DF2 was 1.0 decades off, too high in 10, and passes). The 43 full layers' densities were 27% off, which misses. On metals the outcome was right for 42 of 43 molecules that react on heating, and 18 of 27 that leave whole, which misses. Another 5 of its slowest cases hadn't ended. No rate was checked for a precursor of Mo, Ru or Hf, on a native oxide, or for any precursor on a layer.", "In r²SCAN+rVV10, 39 bound states moved by 0.02 eV on average (1% of the binding), and by 0.2 eV at most. The tops of 34 fastest reactions moved by 0.11 eV (11% of the barrier): four were lower by 0.1 to 0.5 eV, and three were higher, the worst by 0.8 and 1.2 eV. Once a slower reaction's top fell by 0.5 eV, which made it the fastest. Both searches share their potentials and their rules for sites, so they can miss the same path.", "Outside the rates, energies are electronic ones, extrapolated to no smearing, with no zero-point, thermal or entropy terms and no spin–orbit coupling. They hold for this slab and coverage, and the slab's size wasn't varied for this case.", "The face is one ideal slab, without steps, defects or impurities other than any that its description names, and it carries one such molecule in each cell.", "These are calculated steps on ideal slabs, and no forecast of whether or where a film grows, even where the methods agree. A rule that we built on such steps called 22 of 50 published cases of selective deposition rightly (44%), where always saying “no selectivity” gets 25.", "The Si₃N₄ slab isn't in its lowest form. The values here count from the slab as it was prepared, unless they say otherwise."], "doubts": ["This is one patch of 1.2 nm² of one glass, whose sites differ from each other and from other patches'. Its top has tetrahedra that share an edge, which may be unusually reactive.", "Some of these results are doubtful; see the notes after them."], "binding": {"value": {"quantity": "adsorption energy, which is negative where it binds. With its sign turned it's the barrier to desorption, if none lies in the way of adsorption", "eV": {"r²SCAN+rVV10": -1.72, "HSE06-D3(BJ)": -1.62, "optB88-vdW": -1.86, "rev-vdW-DF2": -1.35}, "agreement": "The slab's 4 methods with dispersion agree on the sign, and span 0.51 eV, or 30% of r²SCAN+rVV10's value."}, "relaxed_poses_above_the_lowest_in_r²SCAN+rVV10_eV": "0.00, 0.00, 0.20, 0.30, 0.51, 0.69. These are the relaxations' own energies, before any search for a lower magnetic state.", "held_by": "1 bond between its Cu and the face's N and 1 hydrogen bond between its F and the face's H", "shortest_distances_Å": {"its Cu to the face's N": 2.23, "its F to the face's H": 2.14}, "states": {"the surface alone": {"bonded_neighbours_Å": {"N144": "H180 1.01, Si138 1.74, Si117 1.75", "H180": "N144 1.01"}, "bader_charges_e": {"N144": -1.96, "H180": 0.37}, "gap_eV": {"r²SCAN+rVV10": 3.77, "HSE06-D3(BJ)": 4.4}, "band_edges_from_the_vacuum_eV": {"r²SCAN+rVV10": {"highest_filled": -4.53, "lowest_empty": -0.76}, "HSE06-D3(BJ)": {"highest_filled": -5.15, "lowest_empty": -0.75}}, "dipole_e_Å": 0.96}, "the free molecule": {"bonded_neighbours_Å": {"Cu211": "O224 1.91, O231 1.91, O217 1.91, O238 1.91"}, "bader_charges_e": {"Cu211": 1.24}, "moments_muB": {"molecule": 1.0, "Cu211": 0.63}, "homo_lumo_gap_eV": {"r²SCAN+rVV10": 1.88, "HSE06-D3(BJ)": 4.08}}, "the bound molecule": {"bonded_neighbours_Å": {"N144": "H180 1.02, Si138 1.79, Si117 1.81, Cu211 2.23", "H180": "N144 1.02", "Cu211": "O231 1.95, O224 1.96, O238 1.96, O217 1.96, N144 2.23"}, "bader_charges_e": {"N144": -1.93, "H180": 0.4, "Cu211": 1.26, "sum over the atoms from the gas": -0.19}, "moments_muB": {"cell": 1.0, "Cu211": 0.67}, "gap_eV": {"r²SCAN+rVV10": 0.51, "HSE06-D3(BJ)": 2.2}, "dipole_e_Å": 0.44}}, "vibrations": {"method": "r²SCAN+rVV10, harmonic, with imaginary wavenumbers written as negative", "moving_atoms": "C10H4CuF12NO4", "zero_point_energy_less_the_reactants_eV": 0.03, "wavenumbers_per_cm": [3469, 3395, 3216, 3213, 1663, 1649, 1561, 1555, 1533, 1503, 1333, 1327, 1254, 1248, 1191, 1186, 1182, 1172, 1165, 1155, 1153, 1144, 1126, 1122, 1114, 1111, 1104, 1091, 996, 965, 961, 820, 818, 816, 814, 785, 774, 744, 743, 732, 718, 698, 681, 675, 617, 596, 588, 586, 583, 546, 527, 525, 510, 508, 507, 504, 501, 463, 417, 398, 389, 354, 351, 320, 314, 275, 263, 261, 258, 256, 250, 235, 214, 200, 168, 152, 135, 120, 117, 110, 105, 95, 92, 75, 73, 64, 52, 49, 47, 47, 46, 42, 39, 32, 32, 25]}, "positions_Å": "Si117 15.86 13.61 12.43; Si138 16.83 15.80 12.82; N144 16.56 14.40 13.90; H180 17.45 13.93 14.08; Cu211 16.38 14.56 16.12; F212 17.65 19.09 17.46; C213 17.28 18.71 16.23; F214 18.07 19.36 15.36; F215 16.03 19.12 16.04; C216 17.44 17.18 16.11; O217 16.43 16.50 16.40; C218 18.73 16.73 15.83; C219 19.08 15.39 15.98; C220 20.57 15.04 15.81; F221 20.87 13.85 16.31; F222 20.91 15.05 14.50; F223 21.36 15.95 16.42; O224 18.32 14.43 16.24; H225 19.50 17.45 15.58; F226 11.91 15.10 16.53; C227 12.25 13.86 16.88; F228 11.51 13.01 16.14; F229 11.91 13.68 18.16; C230 13.75 13.60 16.68; O231 14.45 14.60 16.39; C232 14.16 12.27 16.86; C233 15.50 11.90 16.72; C234 15.89 10.44 17.02; F235 14.83 9.62 17.06; F236 16.51 10.37 18.20; F237 16.73 9.98 16.09; O238 16.47 12.63 16.41; H239 13.42 11.53 17.14"}, "reactions": [{"sort": "exchange of its hfac with the face's N–H", "equation": "N–H* + Cu(hfac)₂ → N–Cu(hfac)* + Hhfac", "reacting_bonds": {"where_the_path's_search_began": "at an NH bonded to two Si, with that group's own hydrogen", "bonds_to_form": ["H180–O224", "Cu211–N144"], "bonds_to_break": ["N144–H180"], "bonds_free_to_break_or_stay": ["Cu211–O217", "Cu211–O224"]}, "outcome": "One saddle was found on the path.", "doubts": ["Some of these results are doubtful; see the notes after them."], "values": [{"quantity": "barrier, from the bound molecule to the highest saddle", "eV": {"HSE06-D3(BJ)": 1.46, "optB88-vdW": 1.14, "rev-vdW-DF2": 1.05}}, {"quantity": "energy of the highest saddle, from the reactants apart", "eV": {"HSE06-D3(BJ)": -0.16, "optB88-vdW": -0.72}}, {"quantity": "reaction energy with all the products on the surface, from the reactants apart", "eV": {"r²SCAN+rVV10": -0.49, "optB88-vdW": -0.93, "rev-vdW-DF2": -0.49}}, {"quantity": "reaction energy with the by-product in the gas, from the reactants apart", "eV": {"r²SCAN+rVV10": 0.46, "HSE06-D3(BJ)": 0.46, "optB88-vdW": 0.09, "rev-vdW-DF2": 0.19}, "agreement": "The slab's 4 methods with dispersion agree on the sign, and span 0.37 eV, or 80% of r²SCAN+rVV10's value."}, {"quantity": "desorption energy of the by-product, which includes the surface's relaxation afterwards, with no barrier searched for", "eV": {"r²SCAN+rVV10": 0.95, "HSE06-D3(BJ)": 0.77, "optB88-vdW": 1.02, "rev-vdW-DF2": 0.68}, "agreement": "The slab's 4 methods with dispersion agree on the sign, and span 0.34 eV, or 36% of r²SCAN+rVV10's value."}], "notes": ["Where two minima follow each other on the path, the saddle between them wasn't located. They can differ in conformation or in bonding."], "states": [{"state": "the path's start", "is": "a minimum", "energy_eV": -1.71, "lengths_Å": {"H180–O224": 2.38, "Cu211–N144": 2.24, "N144–H180": 1.02, "Cu211–O217": 1.96, "Cu211–O224": 1.96}, "bonded_neighbours_Å": {"N144": "H180 1.02, Si138 1.79, Si117 1.81, Cu211 2.24", "H180": "N144 1.02", "Cu211": "O231 1.95, O238 1.95, O224 1.96, O217 1.96, N144 2.24", "O217": "C216 1.26, Cu211 1.96", "O224": "C219 1.25, Cu211 1.96"}, "bader_charges_e": {"N144": -1.93, "H180": 0.4, "Cu211": 1.26, "O217": -1.16, "O224": -1.15, "sum over the atoms from the gas": -0.19}, "moments_muB": {"Cu211": 0.67}, "gap_eV": {"r²SCAN+rVV10": 0.51, "HSE06-D3(BJ)": 2.21}, "dipole_e_Å": 0.45}, {"state": "the saddle", "is": "a saddle", "lengths_Å": {"H180–O224": 1.03, "Cu211–N144": 1.82, "N144–H180": 1.67, "Cu211–O217": 2.52, "Cu211–O224": 3.11}, "angles_deg": {"N144–H180–O224": 166, "Cu211–O224–H180": 28, "H180–N144–Cu211": 80, "O217–Cu211–N144": 90, "O224–Cu211–N144": 59}, "imaginary_wavenumber_per_cm": 57, "bonded_neighbours_Å": {"N144": "Si138 1.77, Si117 1.78, Cu211 1.82", "H180": "O224 1.03", "Cu211": "N144 1.82, O231 1.92, O238 1.93", "O217": "C216 1.22", "O224": "H180 1.03, C219 1.30"}, "bader_charges_e": {"N144": -1.96, "H180": 0.62, "Cu211": 1.03, "O217": -1.18, "O224": -1.19}, "moments_muB": {"Cu211": 0.47, "N144": 0.23}, "gap_eV": {"r²SCAN+rVV10": 0.38, "HSE06-D3(BJ)": 1.48}, "dipole_e_Å": 0.36}, {"state": "intermediate 1", "is": "a minimum", "energy_eV": -0.32, "lengths_Å": {"H180–O224": 1.02, "Cu211–N144": 1.81, "N144–H180": 1.74, "Cu211–O217": 2.58, "Cu211–O224": 3.13}}, {"state": "the path's end", "is": "a minimum", "energy_eV": -0.49, "lengths_Å": {"H180–O224": 0.99, "Cu211–N144": 1.78, "N144–H180": 3.27, "Cu211–O217": 2.64, "Cu211–O224": 3.43}, "bonded_neighbours_Å": {"N144": "Si138 1.75, Si117 1.76, Cu211 1.78", "H180": "O224 0.99", "Cu211": "N144 1.78, O238 1.93, O231 1.94", "O217": "C216 1.23", "O224": "H180 0.99, C219 1.31"}, "bader_charges_e": {"N144": -1.92, "H180": 0.65, "Cu211": 0.98, "O217": -1.18, "O224": -1.16}, "moments_muB": {"Cu211": 0.42, "N144": 0.32}, "gap_eV": {"r²SCAN+rVV10": 0.85, "HSE06-D3(BJ)": 1.99}, "dipole_e_Å": 0.42}, {"state": "the surface after the step", "is": "a minimum", "lengths_Å": {"Cu211–N144": 1.77}, "bonded_neighbours_Å": {"N144": "Si138 1.76, Si117 1.77, Cu211 1.77", "Cu211": "N144 1.77, O238 1.92, O231 1.95"}, "bader_charges_e": {"N144": -1.91, "Cu211": 0.95}, "moments_muB": {"Cu211": 0.41, "N144": 0.33}, "gap_eV": {"r²SCAN+rVV10": 0.86, "HSE06-D3(BJ)": 1.97}, "band_edges_from_the_vacuum_eV": {"r²SCAN+rVV10": {"highest_filled": -4.83, "lowest_empty": -3.97}, "HSE06-D3(BJ)": {"highest_filled": -5.36, "lowest_empty": -3.39}}, "dipole_e_Å": 0.57}, {"state": "the leaving gas", "is": "a molecule of C₅H₂O₂F₆", "lengths_Å": {"H180–O224": 1.01}, "bonded_neighbours_Å": {"H180": "O224 1.01", "O217": "C216 1.23", "O224": "H180 1.01, C219 1.31"}, "bader_charges_e": {"H180": 0.65, "O217": -1.15, "O224": -1.16}, "homo_lumo_gap_eV": {"r²SCAN+rVV10": 3.76, "HSE06-D3(BJ)": 4.67}}], "positions_Å": {"the saddle": "Si117 1.00 13.62 12.41; Si138 1.94 15.82 12.81; N144 1.48 14.49 13.88; H180 2.64 14.40 15.07; Cu211 0.40 14.29 15.34; F212 2.93 18.86 17.55; C213 2.34 18.55 16.38; F214 2.98 19.25 15.42; F215 1.08 18.98 16.43; C216 2.45 17.01 16.15; O217 1.48 16.31 16.38; C218 3.80 16.61 15.86; C219 4.22 15.32 15.74; C220 5.72 15.03 15.74; F221 5.99 13.86 16.33; F222 6.19 14.98 14.48; F223 6.42 15.98 16.38; O224 3.50 14.25 15.61; H225 4.56 17.38 15.85; F226 -3.07 16.36 17.27; C227 -3.16 15.04 17.43; F228 -4.12 14.59 16.60; F229 -3.55 14.79 18.68; C230 -1.82 14.36 17.08; O231 -1.34 14.77 15.99; C232 -1.32 13.39 17.93; C233 -0.13 12.72 17.64; C234 0.31 11.55 18.54; F235 -0.50 11.37 19.59; F236 1.55 11.75 19.00; F237 0.31 10.41 17.82; O238 0.65 12.93 16.69; H239 -1.87 13.13 18.82", "the surface after the step": "Si117 1.00 13.62 12.38; Si138 1.96 15.80 12.83; N144 1.53 14.44 13.86; Cu211 0.77 14.06 15.41; F226 -3.56 14.96 16.70; C227 -3.12 13.73 17.02; F228 -3.64 12.87 16.12; F229 -3.62 13.42 18.22; C230 -1.59 13.66 16.96; O231 -1.10 14.22 15.95; C232 -0.93 12.95 17.96; C233 0.45 12.74 17.90; C234 1.12 11.93 19.02; F235 0.27 11.57 19.99; F236 2.12 12.63 19.58; F237 1.65 10.80 18.51; O238 1.26 13.13 17.02; H239 -1.49 12.53 18.78"}, "notes_on_the_results": {"doubts": ["Its top has no imaginary vibration among the atoms that were moved, so it's very flat, or needs more of the face to move.", "At the saddle none of the step's own bonds is clearly forming or breaking: each is either well beyond a bond's length or little changed by the unstable mode, in which H196 moves most. So it's either a very loose saddle or that of another motion on the way, such as a group's turning. Values that rest on it are this path's, and a better path may lie lower."]}}], "rates": {"about": "Rates are by transition-state theory, from each named method's energies on r²SCAN+rVV10's structures, with a value for each temperature. The spread is the range of the methods' logarithms. rev-vdW-DF2 and optB88-vdW are close kin, so their agreement shows little. Gases are ideal, with their translation, rigid rotation, symmetry number and spin. Calculated vibrations are r²SCAN+rVV10's harmonic ones, of the whole molecule and of the surface's light atoms that it engages. A small imaginary one counts as real, and any under 50 cm⁻¹ is raised to that. Estimated vibrations come from a rule of ours, which turns a gas's rigid motions into soft vibrations and is fitted to calculated ones, so their prefactors are only typical ones. On 919 calculated states, most of them outside that fit, it misses the free energy's thermal part by 12% on average (about 13-fold in a rate at 280 °C), and by far more with bulky ligands, so it's shifted to match a like calculated state where there is one. Every site is taken to cover 0.2 nm², to match the calculated one, to ignore its neighbours and to trap each molecule that strikes it while it's empty. Desorption follows from that by detailed balance. “At once” marks a constant over kT/h, about 10¹³ s⁻¹, where this theory fails and no spread is given. A reaction's rate is how fast an unreacted site is converted for good, if that were its only reaction. A product can fall back until its by-product leaves, or until a further step uses it up, which is assumed to take a second. Only the time that a site spends unreacted is counted, so a rate can exceed that step's. The rate includes the wait for a molecule, so it can't exceed the collisions, and methods that all reach that limit may still differ on the barrier. Tunnelling, other conformers and a weakly bound molecule's free gliding are left out, so the spread isn't the whole error. These are single steps on an ideal face, and not rates of growth.", "celsius": [150, 250, 350, 450], "gas_pressure_Pa": 10, "log10_collisions_with_a_site_per_second": [4.1, 4.0, 4.0, 4.0], "the_whole_molecule": {"vibrations": "calculated", "entropy_of_adsorption_J_per_mol_K_at_250_C_and_1_bar": -213, "desorption": {"log10_prefactor_per_second_at_250_C": 18.9, "arrhenius_activation_energy_eV_at_250_C": {"r²SCAN+rVV10": 1.61, "rev-vdW-DF2": 1.25, "optB88-vdW": 1.76, "HSE06-D3(BJ)": 1.51}, "log10_rate_constant_per_second": {"r²SCAN+rVV10": [-0.3, 3.4, 5.9, 7.6], "rev-vdW-DF2": [4.1, 6.9, 8.8, 10.2], "optB88-vdW": [-2.0, 2.0, 4.7, 6.6], "HSE06-D3(BJ)": [0.9, 4.3, 6.7, 8.3], "spread": [6.1, 4.9, 4.1, 3.6]}}, "log10_share_of_sites_taken_if_it_did_not_react": {"r²SCAN+rVV10": [0.0, -0.1, -1.9, -3.7], "rev-vdW-DF2": [-0.3, -2.9, -4.8, -6.2], "optB88-vdW": [0.0, 0.0, -0.8, -2.7], "HSE06-D3(BJ)": [0.0, -0.5, -2.7, -4.4], "spread": [0.3, 2.9, 4.0, 3.5]}}, "reactions": [{"equation": "N–H* + Cu(hfac)₂ → N–Cu(hfac)* + Hhfac", "vibrations": "calculated and estimated", "over_its_transition_state_from_the_bound_molecule": {"log10_prefactor_per_second_at_250_C": 12.8, "arrhenius_activation_energy_eV_at_250_C": {"r²SCAN+rVV10": 1.46, "optB88-vdW": 1.19, "HSE06-D3(BJ)": 1.51}, "log10_rate_constant_per_second": {"rev-vdW-DF2": [-0.3, 2.2, 3.9, 5.1], "optB88-vdW": [-1.5, 1.2, 3.1, 4.4], "HSE06-D3(BJ)": [-5.3, -1.8, 0.5, 2.2]}}, "log10_reverse_rate_constant_per_second": {"rev-vdW-DF2": [8.6, 9.1, 9.5, 9.8], "optB88-vdW": [8.3, 8.9, 9.3], "HSE06-D3(BJ)": [9.0, 9.4, 9.8, 10.0]}, "desorption_of_its_by_product": {"log10_prefactor_per_second_at_250_C": 17.9, "arrhenius_activation_energy_eV_at_250_C": {"r²SCAN+rVV10": 0.83, "rev-vdW-DF2": 0.56, "HSE06-D3(BJ)": 0.65}, "log10_rate_constant_per_second": {"r²SCAN+rVV10": [8.0, 11.2, 12.1], "rev-vdW-DF2": [11.2, 12.5, "at once", "at once"], "optB88-vdW": [7.2, 9.3, 10.6, 11.6], "HSE06-D3(BJ)": [10.2, 11.7, 12.7, "at once"]}}, "log10_chance_that_a_colliding_molecule_reacts_before_it_leaves": {"r²SCAN+rVV10": [-4.7], "rev-vdW-DF2": [-4.4, -4.8, -5.1], "optB88-vdW": [-0.7, -1.6, -2.2], "HSE06-D3(BJ)": [-6.2, -6.2, -6.1, -6.1]}, "log10_rate_per_site_per_second": {"r²SCAN+rVV10": [-5.3], "rev-vdW-DF2": [-0.6, -0.7], "optB88-vdW": [2.3, 1.8], "HSE06-D3(BJ)": [-5.3, -2.3, -2.2, -2.1]}}]}, "notes_on_the_results": {"doubts": ["The lowest pose, at -1.91 eV in r²SCAN+rVV10, has one of the molecule's own bonds open. It isn't taken as the bound molecule, as a reaction's path opens such a bond on its way. That can be easy, and a molecule that settles in that pose is held more firmly, and may face higher barriers, than is given."]}, "run_times": ["placing of the adsorbate's starts, by geometry alone: 8 s on 4 vCPUs (AMD EPYC).", "relaxations with a learned potential, and not DFT, 2 runs (239 atoms): 3 to 95 s each on one shared H100.", "anneals by molecular dynamics, and relaxations with a learned potential, and not DFT, 2 runs (224 to 239 atoms): 51 to 71 s each on one shared H100.", "search for poses with the learned potential PET-MAD-S 1.6.0 and D3 (239 atoms): 10,390 s on 16 vCPUs (AMD EPYC).", "r²SCAN+rVV10 relaxation, with the learned potential PET-MAD choosing the steps, 12 runs (210 to 239 atoms): 168 to 1,307 s each on 16 vCPUs (AMD EPYC, Intel Xeon).", "r²SCAN+rVV10 single point, with a search for lower electronic states, 12 runs (210 to 239 atoms): 125 to 965 s each on 16 vCPUs (AMD EPYC, Intel Xeon).", "r²SCAN+rVV10 relaxation of a molecule in the DFT code, with the learned potential PET-MAD choosing the steps (29 atoms): 97 s on 16 vCPUs (AMD EPYC).", "r²SCAN+rVV10 single point of a molecule in the DFT code, with a search for lower electronic states (29 atoms): 57 s on 16 vCPUs (AMD EPYC).", "search for the step's paths with the learned potential PET-MAD and D3(BJ) (239 atoms): 17,656 s on 16 vCPUs (Intel Xeon).", "first guesses at the step's saddles with the learned potential PET-MAD and D3(BJ) (239 atoms): 994 s on 16 vCPUs (Intel Xeon).", "searches for saddles and their ends with a learned potential, and not DFT, 3 runs (239 atoms): 52 to 575 s each on one shared H100.", "turning groups about their bonds, with no energies: 4 s on 4 vCPUs (Intel Xeon).", "checks of the proposed structures with the learned potential PET-MAD and D3(BJ) (239 atoms): 1,013 s on 8 vCPUs (AMD EPYC).", "r²SCAN+rVV10 search for saddles and their ends in the DFT code, with the learned potential PET-MAD choosing the steps (239 atoms): 15,340 s on 32 vCPUs (AMD EPYC).", "r²SCAN+rVV10 relaxation of a molecule in the DFT code, with the learned potential PET-MAD choosing the steps (15 atoms): 254 s on 8 vCPUs (Intel Xeon).", "r²SCAN+rVV10 single point of a molecule in the DFT code, with a search for lower electronic states (15 atoms): 49 s on 8 vCPUs (AMD EPYC).", "rev-vdW-DF2 single point of a molecule in the DFT code, with a search for lower electronic states (29 atoms): 85 s on 16 vCPUs (AMD EPYC).", "optB88-vdW single point of a molecule in the DFT code, with a search for lower electronic states (29 atoms): 84 s on 16 vCPUs (AMD EPYC).", "HSE06-D3(BJ) single point of a molecule in the DFT code, with a search for lower electronic states, 2 runs (15 to 29 atoms): 73 to 242 s each on 16 vCPUs (Intel Xeon).", "rev-vdW-DF2 single point of a molecule in the DFT code, with a search for lower electronic states (15 atoms): 121 s on 8 vCPUs (Intel Xeon).", "optB88-vdW single point of a molecule in the DFT code, with a search for lower electronic states (15 atoms): 133 s on 8 vCPUs (Intel Xeon).", "rev-vdW-DF2 single point, with a search for lower electronic states, 2 runs (210 to 239 atoms): 81 to 313 s each on 16 vCPUs (AMD EPYC).", "optB88-vdW single point, with a search for lower electronic states, 2 runs (210 to 239 atoms): 223 to 247 s each on 16 vCPUs (AMD EPYC, Intel Xeon).", "HSE06-D3(BJ) single point, with a search for lower electronic states (210 atoms): 531 s on 16 vCPUs (Intel Xeon).", "rev-vdW-DF2 single points on 4 structures in the DFT code, with a search for lower electronic states (239 atoms): 1,923 s on 16 vCPUs (Intel Xeon).", "optB88-vdW single points on 4 structures in the DFT code, with a search for lower electronic states (239 atoms): 1,274 s on 16 vCPUs (Intel Xeon).", "HSE06-D3(BJ) single points on 4 structures in the DFT code, with a search for lower electronic states (239 atoms): 1,901 s on 32 vCPUs (AMD EPYC).", "r²SCAN+rVV10 force constants by finite differences in the DFT code, 15 runs (29 to 239 atoms): 431 to 14,149 s each on 16 vCPUs (AMD EPYC, Intel Xeon).", "HSE06-D3(BJ) single point, with a search for lower electronic states (239 atoms): 432 s on 32 vCPUs (AMD EPYC).", "r²SCAN+rVV10 force constants by finite differences in the DFT code (15 atoms): 910 s on 8 vCPUs (Intel Xeon)."]}